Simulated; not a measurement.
{"material": "amorphous SiO₂/largely crystalline HfO₂ with an oxide layer of 50% Pr and 50% W", "family": "dipole layers between amorphous silica and largely crystalline hafnia", "design": {"dopant": "Pr", "codopant": "W", "share": 50}, "added_cations_1e14_per_cm2": {"Pr": 3.63, "W": 3.63}, "method": "Learned potentials made this structure. NEP89 quenched the two films, and PET-MAD relaxed them, and then, with every mass set to 25 u, melted the middle of the stack at 5000 K, held it at 3200 K for 4.5 ps, cooled it to 1400 K in 9 ps and then to 100 K, and relaxed it. r²SCAN in our DFT code at 500 eV (PAW, Γ point, dipole correction) then relaxed it for up to 12 steps, towards 0.12 eV/Å. Atoms tagged 0 stayed where the potentials put them, and those tagged 2 moved as one body. The undoped stacks' and crystalline oxides' values were calculated beforehand in our DFT code, with the same PAW files. A threshold shift is the vacuum step of a blank, which is the same stack with a layer of HfO₂, less this stack's. The learned potential is poor for open 4f shells, so it melted La in place of Pr, and only the DFT relaxation tells the two apart. There Pr is trivalent, with its 4f electrons held in the core, so their levels are left out of the gap.", "check_against_measurements": "This method missed its check: for six elements, differences between mean shifts were 0.32 V off, where 0.25 was allowed and predicting no change gives 0.44. That supports a large change's direction, and not its size. The other quantities are unchecked. No measured shift was compared for Pr. No measured shift was compared for W.", "limits": "There is no silicon channel, gate metal or fixed charge, and the layer was put at the interface by hand. The potentials have no explicit long-range electrostatics. PET-MAD's energies favour large dipoles more than r²SCAN's do, so it probably exaggerates differences between layers. The slab's free faces can set its gap. The melt's height is fixed by an assumed volume for each oxide, which the added thickness mostly repeats.", "note": "This is one small glass. Its step scatters from glass to glass by 0.6 to 1.2 V, depending on the layer, so only the mean of many is a prediction. A state's shares are as our DFT code divides it among the atoms, and another division would give other shares.", "caution": "Some of these results are doubtful; see the notes after them.", "zero_of_the_shifts": "The blank only adds HfO₂ to HfO₂, which should shift nothing, yet its vacuum step lies 0.26 ± 0.05 V from that of the stack with no layer, for an unknown cause. So the zero of these shifts is unsure by about that much, and those from the blank were mostly more negative than the measured ones.", "threshold_shift_of_all_cells_V": {"mean": -0.408, "standard_error": 0.081, "cells": 127, "mean_from_the_stack_with_no_layer": -0.145}, "r2SCAN": {"vacuum_step_hafnia_less_silica_eV": -1.415, "slab_gap_eV": 3.258, "highest_filled_state_shares": {"Si": 0.0, "O": 0.95, "Hf": 0.05, "W": 0.0, "Pr": 0.0}, "lowest_empty_state_shares": {"Si": 0.0, "O": 0.43, "Hf": 0.01, "W": 0.53, "Pr": 0.03}, "threshold_shift_V": -0.065, "largest_force_left_eV_per_angstrom": 0.879, "dopants": {"Pr": {"effective_coordination_number": 5.64, "oxygen_bond_angstrom": 2.415, "share_of_its_oxygens_on_Si": 0.29, "share_of_its_oxygens_on_Hf": 0.43}, "W": {"effective_coordination_number": 4.12, "oxygen_bond_angstrom": 1.814, "share_of_its_oxygens_on_Si": 0.18, "share_of_its_oxygens_on_Hf": 0.24}}, "Si_O_Si_bridges": 44, "oxygens_on_one_Si": 8, "O_O_bonds": 0}, "structure_from_the_learned_potentials": {"cell_angstrom": [10.5, 10.5, 30.0], "elements": "Si O Si O O O O O O Si O O Si O O O Si O O O Si O O O Si O O O O O Si O Si Si Si Si Si Si O O O O O Si Si O O O Si O O Si O Si Si O O Si O Si O O O O Si O O O O O Si O O Hf O O O O O O O O Hf Hf O Hf O O Hf O O O O O O O O O Hf Hf Hf Hf Hf Hf Hf O Hf O O O O O Hf Hf Hf Hf O O O Hf O O O Hf O O O Hf O O O O O Hf Hf O O O O Hf O Hf O O W O W O O O Pr O O Pr O O W O W O O O Pr O O O O O Pr O", "tags": "00101001100001000111111100000101000011100011011011010110011001000110111021122122111211212121211222121211122111121121221122221122221212211212122111111111111111111111111111", "positions_angstrom": [[4.132, 8.754, 5.934], [2.688, 8.373, 5.232], [9.984, 10.23, 13.885], [7.721, 10.191, 6.295], [6.695, 8.106, 17.251], [3.812, 10.216, 6.542], [1.936, 1.716, 6.052], [4.78, 2.569, 10.3], [5.338, 9.155, 14.55], [5.612, 3.394, 6.646], [0.353, 2.418, 8.142], [10.269, 0.332, 6.648], [8.254, 7.881, 8.469], [9.621, 2.363, 10.363], [8.756, 3.938, 7.904], [3.432, 5.638, 8.352], [9.342, 2.672, 8.736], [2.529, 1.63, 10.939], [1.047, 6.135, 12.487], [6.522, 0.317, 12.526], [4.201, 8.838, 10.935], [5.536, 5.389, 10.092], [8.643, 3.344, 12.56], [1.238, 6.365, 9.791], [0.407, 1.832, 6.604], [3.043, 1.366, 8.322], [9.001, 9.326, 8.452], [4.945, 4.82, 6.222], [0.233, 7.231, 5.553], [9.707, 5.042, 10.872], [9.237, 6.753, 5.992], [3.275, 7.939, 9.957], [8.638, 3.799, 6.277], [2.546, 6.866, 8.977], [3.883, 5.871, 6.797], [1.753, 7.31, 6.079], [0.801, 5.471, 11.058], [1.819, 10.32, 16.151], [4.321, 10.332, 10.229], [9.83, 2.774, 5.776], [2.514, 5.866, 5.902], [5.71, 3.415, 8.25], [0.715, 2.65, 12.552], [2.107, 2.93, 11.797], [7.04, 8.724, 6.076], [1.739, 8.906, 16.973], [9.606, 0.786, 12.701], [8.46, 1.379, 8.258], [5.803, 3.777, 9.797], [9.619, 2.549, 16.368], [4.424, 7.41, 6.822], [8.27, 4.494, 11.434], [5.634, 8.903, 5.272], [6.488, 6.6, 10.731], [9.746, 2.25, 11.994], [9.16, 6.843, 7.615], [8.917, 5.226, 5.564], [3.724, 1.338, 9.867], [7.718, 7.205, 9.832], [3.354, 1.25, 6.753], [6.888, 8.104, 7.598], [1.846, 4.205, 10.87], [7.098, 3.296, 5.98], [4.581, 2.198, 6.242], [8.854, 0.055, 7.408], [3.653, 9.098, 12.483], [2.967, 10.265, 14.944], [1.863, 7.658, 7.699], [7.34, 3.644, 10.351], [5.537, 7.881, 11.101], [3.725, 9.046, 14.126], [8.114, 7.74, 5.329], [9.125, 1.52, 24.714], [6.737, 1.499, 19.385], [8.111, 6.775, 19.041], [6.316, 1.517, 24.764], [9.126, 5.022, 24.711], [8.029, 8.465, 21.092], [1.386, 3.268, 22.952], [3.881, 8.518, 24.715], [5.281, 8.524, 20.976], [5.576, 3.239, 19.037], [1.515, 8.566, 19.23], [10.42, 10.266, 24.34], [3.872, 5.12, 15.331], [4.153, 3.233, 20.624], [3.876, 1.524, 24.71], [5.528, 6.831, 19.172], [7.754, 1.519, 23.241], [5.602, 10.228, 19.135], [3.917, 6.768, 22.755], [2.973, 6.821, 18.882], [9.132, 8.52, 24.714], [2.793, 3.264, 19.138], [1.96, 3.091, 15.614], [3.873, 5.022, 24.715], [6.315, 5.018, 24.765], [3.911, 3.275, 22.755], [6.694, 4.987, 19.466], [5.17, 6.769, 24.341], [6.71, 8.544, 19.511], [2.505, 5.02, 23.239], [9.422, 3.266, 20.548], [9.484, 6.777, 20.62], [4.104, 6.796, 20.665], [6.636, 3.269, 22.951], [10.423, 6.769, 24.336], [0.044, 4.962, 20.79], [2.798, 10.257, 19.218], [8.036, 1.518, 21.037], [2.763, 1.528, 21.068], [9.162, 3.268, 22.757], [1.517, 5.011, 19.337], [1.62, 1.516, 19.22], [7.753, 5.019, 23.24], [4.167, 10.278, 20.665], [9.165, 10.267, 22.757], [1.067, 5.019, 24.762], [8.026, 5.06, 21.068], [9.482, 10.279, 20.664], [1.066, 1.518, 24.768], [6.322, 8.52, 24.766], [6.64, 10.268, 22.948], [5.166, 3.269, 24.338], [0.227, 10.251, 18.948], [7.215, 1.383, 17.342], [6.641, 6.77, 22.954], [5.173, 10.267, 24.339], [1.389, 10.269, 22.952], [3.916, 10.266, 22.758], [9.397, 7.992, 16.672], [9.166, 6.77, 22.754], [0.08, 1.562, 20.675], [2.508, 8.52, 23.241], [2.502, 1.519, 23.241], [5.283, 1.521, 20.875], [5.249, 4.999, 20.879], [1.392, 6.771, 22.946], [2.741, 5.103, 21.032], [10.416, 3.268, 24.341], [7.555, 8.319, 12.828], [7.758, 8.519, 23.242], [1.073, 8.517, 24.764], [2.724, 8.429, 21.017], [8.037, 6.862, 16.895], [10.472, 8.823, 13.39], [3.478, 3.476, 14.831], [3.215, 3.262, 12.999], [8.46, 10.204, 14.684], [0.293, 3.323, 18.784], [4.43, 6.867, 16.966], [0.424, 6.79, 19.122], [9.156, 5.113, 17.155], [9.214, 0.162, 17.102], [1.476, 5.102, 17.217], [8.032, 3.329, 19.087], [0.074, 4.124, 16.527], [10.488, 4.82, 14.925], [6.93, 9.639, 13.689], [3.204, 7.672, 14.764], [0.07, 8.561, 20.81], [6.48, 5.335, 17.368], [0.875, 7.061, 14.458], [8.125, 10.169, 19.156], [4.884, 2.567, 15.393], [0.411, 0.112, 15.202], [1.726, 1.054, 17.179], [7.692, 6.364, 15.27], [7.188, 3.35, 16.396], [7.317, 5.74, 11.885]]}, "structure_after_r2SCAN": {"cell_angstrom": [10.5, 10.5, 30.0], "elements": "Si O Si O O O O O O Si O O Si O O O Si O O O Si O O O Si O O O O O Si O Si Si Si Si Si Si O O O O O Si Si O O O Si O O Si O Si Si O O Si O Si O O O O Si O O O O O Si O O Hf O O O O O O O O Hf Hf O Hf O O Hf O O O O O O O O O Hf Hf Hf Hf Hf Hf Hf O Hf O O O O O Hf Hf Hf Hf O O O Hf O O O Hf O O O Hf O O O O O Hf Hf O O O O Hf O Hf O O W O W O O O Pr O O Pr O O W O W O O O Pr O O O O O Pr O", "tags": "00101001100001000111111100000101000011100011011011010110011001000110111021122122111211212121211222121211122111121121221122221122221212211212122111111111111111111111111111", "positions_angstrom": [[4.132, 8.754, 5.934], [2.688, 8.373, 5.232], [9.713, 10.172, 13.565], [7.721, 10.191, 6.295], [6.606, 8.415, 16.746], [3.812, 10.216, 6.542], [1.936, 1.716, 6.052], [4.733, 2.602, 10.293], [5.081, 9.209, 14.51], [5.612, 3.394, 6.646], [0.353, 2.418, 8.142], [10.269, 0.332, 6.648], [8.254, 7.881, 8.469], [9.566, 2.446, 10.335], [8.756, 3.938, 7.904], [3.432, 5.638, 8.352], [9.342, 2.672, 8.736], [2.499, 1.545, 10.878], [1.162, 6.062, 12.429], [6.135, 0.976, 12.974], [4.215, 8.888, 10.772], [5.493, 5.394, 10.06], [8.586, 3.409, 12.543], [1.244, 6.36, 9.777], [0.407, 1.832, 6.604], [3.043, 1.366, 8.322], [9.001, 9.326, 8.452], [4.945, 4.82, 6.222], [0.233, 7.231, 5.553], [9.647, 5.13, 10.868], [9.237, 6.753, 5.992], [3.225, 8.021, 9.864], [8.638, 3.799, 6.277], [2.546, 6.866, 8.977], [3.883, 5.871, 6.797], [1.753, 7.31, 6.079], [0.77, 5.456, 11.019], [1.587, 10.504, 15.692], [4.431, 10.374, 10.1], [9.83, 2.774, 5.776], [2.514, 5.866, 5.902], [5.71, 3.415, 8.25], [0.628, 2.492, 12.503], [1.971, 2.841, 11.67], [7.04, 8.724, 6.076], [1.504, 9.107, 16.512], [9.276, 0.773, 12.46], [8.46, 1.379, 8.258], [5.769, 3.789, 9.791], [9.297, 2.764, 15.734], [4.424, 7.41, 6.822], [8.224, 4.569, 11.421], [5.634, 8.903, 5.272], [6.449, 6.606, 10.668], [9.619, 2.27, 11.945], [9.16, 6.843, 7.615], [8.917, 5.226, 5.564], [3.734, 1.348, 9.835], [7.714, 7.185, 9.814], [3.354, 1.25, 6.753], [6.888, 8.104, 7.598], [1.627, 4.071, 10.718], [7.098, 3.296, 5.98], [4.581, 2.198, 6.242], [8.854, 0.055, 7.408], [3.649, 9.227, 12.271], [2.776, 10.472, 14.549], [1.863, 7.658, 7.699], [7.293, 3.688, 10.369], [5.469, 7.86, 10.943], [3.536, 9.192, 13.877], [8.114, 7.74, 5.329], [8.891, 1.788, 24.107], [6.493, 1.753, 18.805], [7.904, 7.009, 18.468], [6.082, 1.786, 24.157], [8.892, 5.291, 24.104], [7.824, 8.733, 20.497], [1.152, 3.537, 22.345], [3.648, 8.787, 24.108], [5.07, 8.788, 20.387], [5.341, 3.505, 18.444], [1.302, 8.823, 18.677], [10.186, 10.535, 23.734], [3.748, 5.304, 14.902], [3.916, 3.514, 20.012], [3.642, 1.793, 24.103], [5.341, 7.096, 18.612], [7.52, 1.788, 22.634], [5.382, 10.482, 18.548], [3.684, 7.036, 22.148], [2.768, 7.048, 18.28], [8.898, 8.789, 24.107], [2.548, 3.549, 18.516], [1.66, 3.401, 15.295], [3.64, 5.291, 24.108], [6.081, 5.286, 24.158], [3.677, 3.544, 22.148], [6.468, 5.251, 18.879], [4.936, 7.037, 23.734], [6.516, 8.814, 18.926], [2.271, 5.289, 22.632], [9.163, 3.546, 19.959], [9.266, 7.044, 20.026], [3.887, 7.053, 20.061], [6.402, 3.538, 22.344], [10.189, 7.038, 23.729], [-0.174, 5.208, 20.138], [2.593, 10.54, 18.631], [7.804, 1.793, 20.456], [2.531, 1.812, 20.466], [8.928, 3.536, 22.15], [1.302, 5.324, 18.69], [1.416, 1.778, 18.656], [7.519, 5.288, 22.633], [3.962, 10.532, 20.069], [8.931, 10.536, 22.15], [0.833, 5.288, 24.155], [7.806, 5.306, 20.472], [9.263, 10.544, 20.089], [0.832, 1.786, 24.161], [6.089, 8.789, 24.159], [6.406, 10.537, 22.342], [4.932, 3.538, 23.732], [0.032, 10.51, 18.422], [6.954, 1.581, 16.779], [6.407, 7.039, 22.347], [4.939, 10.536, 23.732], [1.156, 10.538, 22.345], [3.682, 10.534, 22.151], [9.325, 7.938, 16.011], [8.932, 7.039, 22.147], [-0.161, 1.878, 20.036], [2.275, 8.789, 22.634], [2.268, 1.788, 22.634], [5.041, 1.792, 20.281], [5.027, 5.26, 20.291], [1.158, 7.039, 22.34], [2.507, 5.373, 20.418], [10.182, 3.536, 23.734], [7.14, 8.976, 12.427], [7.524, 8.788, 22.635], [0.839, 8.786, 24.157], [2.518, 8.696, 20.42], [7.823, 7.051, 16.297], [10.154, 8.76, 13.073], [3.253, 3.648, 14.58], [3.114, 3.292, 12.786], [8.296, 10.212, 14.545], [0.051, 3.631, 18.044], [4.384, 7.132, 16.368], [0.198, 7.087, 18.553], [8.78, 5.275, 16.543], [9.083, 0.603, 16.632], [1.079, 5.552, 16.57], [7.799, 3.556, 18.477], [-0.191, 4.319, 15.987], [10.132, 5.0, 14.388], [6.611, 9.984, 13.694], [2.959, 7.838, 14.482], [-0.148, 8.826, 20.255], [6.238, 5.589, 16.795], [0.696, 7.166, 14.335], [7.915, 10.455, 18.594], [4.59, 2.738, 15.257], [0.207, 0.2, 14.749], [1.434, 1.286, 16.641], [7.217, 6.792, 14.69], [6.934, 3.564, 15.846], [7.254, 5.807, 11.879]]}, "notes_on_the_results": {"known_limit": "Where our DFT code holds a lanthanide's 4f shell in the core, it uses pslibrary's PAW files with an added f projector. That projector was set by agreement with VASP, so a repeat in VASP isn't wholly independent. "}, "run_times": ["melt and quench of 2 cells with the learned potential PET-MAD, 64 runs (170 atoms): 2,576 to 5,684 s each on 4 vCPUs (AMD EPYC, Intel Xeon).", "r²SCAN relaxation in our DFT code, 128 runs (170 atoms): 158 to 1,750 s each on 16 vCPUs (AMD EPYC, Intel Xeon).", "HSE06 single point in our DFT code, 4 runs (170 atoms): 580 to 999 s each on 16 vCPUs (AMD EPYC, Intel Xeon)."]}